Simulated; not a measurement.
{"formula": "Sr2Mn2O4Se", "space_group": "Pnma", "property": "electronic permittivity and Born charges", "method": {"name": "HSE06 perturbation theory, with the ions held, on the structure from r²SCAN, in its magnetic order", "program": "dft", "known_error": "In our tests of HSE06 on 15 magnetic insulators, beside four in which it gave no value or didn't finish, the electronic permittivity was typically 6% from the measured one, and no crystal's mean error was much over 10%, except in two compounds of Eu, whose values were 20 and 51% too high."}, "notes": ["The indices and the reflectance, at normal incidence, hold well below the gap and above the vibrations, and the polarisability is by Clausius and Mossotti's relation. A single permittivity is a mean over directions, and the single index and the reflectance follow from the mean electronic permittivity. The principal indices are listed lowest first, and the birefringence is their spread.", "Tensors have x along a and y in the plane of a and b, and a Born tensor is that of the atom at its site's listed position, with a row for each direction of the field. An element's sites are numbered in the structure's order.", "The structure's stability wasn't tested in HSE06.", "The remaining notes are on the crystal's structure and ground state.", "r²SCAN can choose the wrong magnetic order, or give one to a crystal that really has none."], "caution": "Some of these results are doubtful; see the notes after them.", "values": {"electronic_permittivity": 4.39, "refractive_index": 2.09, "principal_refractive_indices": [1.954, 2.157, 2.165], "birefringence": 0.211, "reflectance_below_the_gap": 0.125, "electronic_polarisability_Å3_per_formula_unit": 19.4, "electronic_permittivity_tensor": [[4.65, 0, 0], [0, 3.82, 0], [0, 0, 4.69]], "born_charges_e": [{"site": "Sr", "mean": 2.62, "tensor": [[2.38, 0.01, 0.19], [0.02, 3.07, 0.28], [0.19, 0.06, 2.4]]}, {"site": "Mn1", "mean": 3.06, "tensor": [[3.85, 0, -1.26], [0, 1.91, 0], [-0.86, 0, 3.4]]}, {"site": "Mn2", "mean": 2.79, "tensor": [[3.9, 0, 0.12], [0, 1.87, 0], [0.24, 0, 2.59]]}, {"site": "O1", "mean": -2.23, "tensor": [[-2.46, 0.04, 0.44], [0.05, -2.02, 0.29], [0.28, 0.41, -2.2]]}, {"site": "O2", "mean": -2.26, "tensor": [[-2.72, 0, 0.36], [-0.02, -2.13, -0.24], [0.21, -0.34, -1.93]]}, {"site": "Se", "mean": -2.1, "tensor": [[-2.14, 0, 0.11], [0, -1.64, 0], [0.13, 0, -2.53]]}]}, "structure": {"cell": {"a": 9.435, "b": 10.341, "c": 6.287}, "sites": [["Sr", "8d", 0.13, 0.0495, 0.2309], ["Mn", "4c", 0.1168, 0.25, 0.7196], ["Mn", "4c", 0.3786, 0.25, 0.5359], ["O", "8d", 0.0235, 0.1286, 0.8943], ["O", "8d", 0.2304, 0.1267, 0.5733], ["Se", "4c", 0.3888, 0.25, 0.1013]], "relaxed_in": "r²SCAN", "starting_structure": "a calculated one from the Materials Project"}, "ground_state": {"method": "r²SCAN", "program": "dft", "energy_above_hull_meV_per_atom": 0, "magnetic_order": "antiferromagnetic"}, "notes_on_the_results": {"notes": ["The field's k-mesh was a little too coarse. So HSE06's response is corrected by half of the change that PBEsol+U shows from that mesh to a converged one, since HSE06's electronic permittivity changed by about that share in our tests. Uncorrected, the mean electronic permittivity is 4.37.", "The remaining notes are on the crystal's structure and ground state.", "Without a U, the gap in r²SCAN of a compound with moments on an open d shell can be several times too narrow."]}, "run_times": {"this_property": ["HSE06 single point (36 atoms, 12 k-points, spin-polarised): 2.4 min on 16 vCPUs (AMD EPYC).", "HSE06 DFPT permittivity and Born charges with their ground state (36 atoms, 12 k-points, spin-polarised): 87 min on 32 vCPUs (AMD EPYC).", "PBEsol+U single point, 2 runs (36 atoms, 16 k-points, spin-polarised): 62 to 63 s each on 4 vCPUs (AMD EPYC).", "PBEsol+U single point (36 atoms, 60 k-points, spin-polarised): 66 s on 16 vCPUs (AMD EPYC).", "PBEsol+U search for the lowest filling of the orbitals (36 atoms, 8 k-points, spin-polarised, light settings): 47 s on 4 vCPUs (AMD EPYC).", "PBEsol+U single point with band energies, 2 runs (36 atoms, 60 k-points, spin-polarised): 69 s (bands at 19 k-points) and 2.5 min (bands at 55 k-points) on 16 vCPUs (AMD EPYC).", "PBEsol+U DFPT permittivity and Born charges with their ground state, 2 runs (36 atoms, spin-polarised): 6.9 min (12 k-points) and 14 min (24 k-points, 96-point k-mesh for the field's response in a reduced basis) on 16 vCPUs (AMD EPYC).", "Together these used 54 vCPU-hours."]}}